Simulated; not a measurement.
{"formula": "SrLa2Rh9", "space_group": "R-3m", "property": "relaxed structure and formation energy", "method": {"name": "r²SCAN", "program": "dft", "known_error": "On alloys and other crystals with few anions or none in our tests, it missed measured formation enthalpies by 0.05 eV per atom and volumes by 1.5% on average. Its competing phases and elements may have used any of our builds. Put on one zero, their energies agreed within 0.13 meV per atom in nine of ten, but about one magnetic run in fifty ended in another state."}, "notes": ["A learned potential took the relaxation's first steps, and DFT finished it. No distortion of lower symmetry was looked for, except any that an order of spins or orbitals brings, so the crystal may be unstable against one.", "The hull is built from a list of measured and predicted phases of these elements, in the same method. Most of those were relaxed by a learned potential and then loosely by DFT, which in a few left the potential's cell as it was.", "In our tests the cohesive energies of 22 transition metals missed by 0.4 eV per atom on average, and a compound carries its elements' errors in proportion.", "The states at the Fermi level are averaged over about 0.1 eV.", "A label such as Rh1 counts that element's sites, in the structure's order.", "The formation energy is relative to fcc Sr (ferromagnetic in r²SCAN, unlike the real metal; the moments lower that metal by about 8 meV per Sr atom), double hcp La and fcc Rh.", "Our list of phases has no other structure of this formula, so none was compared."], "values": {"formation_energy_eV_per_atom": -0.43, "energy_above_hull_meV_per_atom": 11, "cohesive_energy_eV_per_atom": 5.31, "band_gap_eV": 0.0, "states_at_fermi_level_per_eV_per_atom": 1.0, "unenhanced_sommerfeld_coefficient_mJ_per_K2_per_mol_of_atoms": 2.36, "density_g_per_cm3": 9.87, "volume_Å3_per_atom": 18.11, "magnetic_order": "none", "dimensions_of_bonding": 3, "is_polar": false, "nearest_neighbours_Å": {"Rh–Rh": 2.61, "La–Rh": 3.06, "Sr–Rh": 3.08}, "neighbours": {"Sr": "18 Rh (6 at 3.08 and 12 at 3.42 Å) and 2 La at 3.63 Å", "La": "12 Rh (6 at 3.06, 3 at 3.18 and 3 at 3.42 Å), 3 La at 3.45 Å and 1 Sr at 3.63 Å", "Rh1": "6 Rh at 2.73 Å and 6 La at 3.18 Å [icosahedron]", "Rh2": "9 Rh (3 at 2.61, 3 at 2.65 and 3 at 3.08 Å) and 3 Sr at 3.08 Å", "Rh3": "7 Rh at 2.61 to 2.73 Å, 3 La (2 at 3.06 and 1 at 3.42 Å) and 2 Sr at 3.42 Å [icosahedron]"}, "lowest_mixture_of_other_formulas": [{"formula": "SrLaRh4", "space_group": "F-43m", "share_of_atoms": 0.5, "formation_energy_eV_per_atom": -0.512, "structure_is_from": "Alexandria"}, {"formula": "LaRh3", "space_group": "P6_3/mmc", "share_of_atoms": 0.333, "formation_energy_eV_per_atom": -0.553, "structure_is_from": "the Materials Project"}, {"formula": "Rh", "share_of_atoms": 0.167}], "energy_above_that_mixture_meV_per_atom": 11}, "structure": {"cell": {"a": 5.34, "c": 26.401}, "sites": [["Sr", "3a", 0, 0, 0], ["La", "6c", 0, 0, 0.1373], ["Rh", "3b", 0, 0, 0.5], ["Rh", "6c", 0, 0, 0.3319], ["Rh", "18h", 0.1652, 0.8348, 0.4141]], "relaxed_in": "r²SCAN", "before_relaxation": {"source": "a calculated one from the Alexandria database", "space_group": "R-3m", "cell": {"a": 5.379, "c": 26.643}, "sites": [["Sr", "3a", 0, 0, 0], ["La", "6c", 0, 0, 0.1377], ["Rh", "3b", 0, 0, 0.5], ["Rh", "6c", 0, 0, 0.3323], ["Rh", "18h", 0.1657, 0.8343, 0.4146]]}}, "notes_on_the_results": {"notes": ["The relaxed crystal is itself among the listed phases, one from Alexandria.", "No lower state came from starting with parallel or opposed spins."]}, "run_times": {"relaxation_and_ground_state": ["The learned potential PET-MAD, first guess at the structure, which DFT may not use (12 atoms): 14 s on 4 vCPUs (AMD EPYC).", "r²SCAN single point, 14 runs (12 atoms): from 10 s (196 k-points, light settings) to 30 s (196 k-points, spin-polarised, light settings) on 4 vCPUs (AMD EPYC), summing to 4.7 min.", "r²SCAN single point, 4 runs (spin-polarised, light settings): from 17 s (24 atoms, 98 k-points) to 33 s (24 atoms, 100 k-points) on 16 vCPUs (AMD EPYC), summing to 1.7 min.", "r²SCAN relaxation (12 atoms, 196 k-points, 4 steps): 10 s on 16 vCPUs (Intel Xeon).", "r²SCAN single point with band energies (12 atoms, 242 k-points, bands at 98 k-points): 14 s on 16 vCPUs (AMD EPYC).", "Together these used 54 vCPU-minutes."]}}